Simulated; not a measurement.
{"property": "binding of a point defect to a dislocation", "host": "SiC", "host_structure": "zinc-blende", "dislocation": "30° Shockley partial", "burgers_vector": "1/6⟨112⟩, 1.78 Å long", "line": "⟨110⟩", "glide_plane": "{111}", "core": "C core", "form": "glide set, with its core atoms paired along the line", "defect": "Si in place of C", "series": ["Substitutes for C, and its vacancy, at the 30° Shockley partial (C core) in 3C-SiC, by defect", "Si in place of C at the dislocations of 3C-SiC, by dislocation"], "definition": "The defect's energy in the perfect crystal less that at its best place found at the core, each over the same cell without it, so that a positive value means attraction. The defect is defined by the atoms added and removed, and may take any shape. The main value has the Fermi level at the middle of each method's own gap, and on each side the charge that HSE06 makes stable there, among those found. The cores' own bands keep their filling.", "cell": "A periodic cell of 576 atoms, 12.3 Å long along the line, has two straight dislocations of opposite sign, joined by a ribbon of intrinsic stacking fault. Each lies 15 Å from the nearest other, and the cell was strained to cancel its mean stress, except along the line. The two cores are chemically unlike. One dislocation takes the defect.", "method": "Plane-wave PAW DFT in our DFT code, at 0 K, with no vibrations or spin–orbit coupling. Every run has a cutoff of 330 eV (the middle of its fade, and below the program's default for many elements) and Gaussian smearing of 0.01 eV. r²SCAN relaxed the structures, at its own lattice. The values in HSE06 and a dielectric-dependent r²SCAN hybrid (15.3% exact exchange, which is 1/ε∞ in r²SCAN) are single points on those. Each supercell's energy follows our DFT code's search for lower electronic states, magnetic ones included. The reference is a perfect supercell of 576 atoms with the same length along the line. Forces are under 0.02 eV/Å, at the k-point (¼, ¼, ¼). Charged cells have Kumagai and Oba's correction, with r²SCAN's static permittivity (a mean of 9.8), and the two cells are aligned by the potential at the atoms farthest from the cores. A charge counts only where our own test finds its carriers bound to the defect, and not spread through the cell or along a core. A carrier that only a hybrid's own relaxation would trap is missed.", "search": "At the core the learned potential PET-MAD made 62 relaxations, from unlike sites and from random leaps. At each charge of the main search another learned potential relaxed 39 starts. DFT relaxed 15 structures: the lowest of those and some sites picked for their strain or bonding, and at other charges its own lowest and some with a bond opened. The perfect crystal was searched likewise, with 9 in DFT.", "known_errors": "This kind of calculation missed its small check against measurements. In Si, r²SCAN binds neutral O 44% and neutral B 90% more strongly than measured, and neutral Au 53% more weakly, though measurements average over sites. A weaker check of sites, mostly against images of nitride alloys, passed with 9 of 10: in eight cases in GaN, AlN and diamond (four from one experiment) r²SCAN puts the solute on the observed side of the core, as its size alone would, and in GaN it picks the dislocation that gathers more Al, but not the one that gathers more Mg. Binding energies in other hosts, and the charge levels, are unchecked. In 15 repeats, a cell with 1.8 times the atoms changed r²SCAN's binding by 0.025 eV (3%) on average, and by up to 0.08 eV (20%) for a charged dopant in GaAs. In 5, a longer line changed it by 0.016 eV (1%) on average. In 29 random cases, two searches from different seeds, one twice as wide and neither with exchanges of atoms, gave main values within 0.05 eV in 25. For a vacancy and an interstitial in SiC they differed by 0.6 and 0.7 eV (19 and 66%). In 6 cases the energy at some charge differed by over 0.1 eV, so the other charges and the levels are less sure. On 67 bindings in 14 semiconductors, r²SCAN in VASP differed by 0.024 eV (2%) on average, and at most by 0.18 eV (43%), for Cu in InP. That leaves out five in which VASP ended in another spin state, and those in which it gave no value. In 58 tests of r²SCAN, PBEsol and RPBE on small cells, these settings gave forces within 0.5% of those at 600 eV with the default cores.", "charge": {"at_the_core": 0, "in_the_perfect_crystal": 0}, "binding_energy_eV": {"r²SCAN": 2.32, "HSE06": 2.29, "dielectric-dependent r²SCAN hybrid": 2.36}, "agreement": "All find attraction. They span 0.07 eV, or 3% of their mean size.", "by_charge": {"+2": {"r²SCAN at the core": "2 C + 2 Si at 1.87–2.31 Å, 0.0 μB", "r²SCAN in the perfect crystal": "4 Si at 2.16–2.23 Å, 0.0 μB, and metastable, as freeing carriers to a band gains 0.18 eV"}, "+1": {"r²SCAN at the core": "1 C + 3 Si at 1.90–2.25 Å, 1.0 μB", "r²SCAN in the perfect crystal": "4 Si at 2.15–2.20 Å, 1.0 μB", "binding_eV": {"r²SCAN": 2.79, "HSE06": 2.84}}, "0": {"r²SCAN at the core": "1 C + 3 Si at 1.93–2.20 Å, 0.0 μB", "r²SCAN in the perfect crystal": "4 Si at 2.15 Å, 0.0 μB", "binding_eV": {"r²SCAN": 2.32, "HSE06": 2.29}}, "−2": {"r²SCAN at the core": "leaves electrons in a band", "r²SCAN in the perfect crystal": "leaves electrons in a band"}}, "charge_levels": {"about": "Transitions between the charges that count, in eV above the perfect crystal's valence edge, so with no shallow, hydrogen-like ones. HSE06 has only the charges that r²SCAN makes stable, or nearly so, in or near its gap, at the core or in the crystal. The core's are given only within the window in which the clean core stays neutral, as judged by the clean array's bands and by opening a bond to trap two carriers.", "r²SCAN": {"crystal's_gap": 1.72, "in_the_perfect_crystal": {"+1/0": 0.12}, "window": [0.49, 1.72], "at_the_core": {"+1/0": 0.58}, "binding_eV_with_the_Fermi_level_at_the_window's_ends": [2.42, 2.32]}, "HSE06": {"crystal's_gap": 2.23, "in_the_perfect_crystal": {"+1/0": 0.32}, "window": [0.53, 2.23], "at_the_core": {"+2/+1": 0.6, "+1/0": 0.88}, "binding_eV_with_the_Fermi_level_at_the_window's_ends": [2.7, 2.29]}}, "by_place": {"about": "r²SCAN's binding at each unlike place that it relaxed, with the charge 0 there and in the perfect crystal.", "columns": ["x from the core's middle (Å)", "y", "the clean site's volume (% over the crystal's)", "nearest atoms", "binding (eV)"], "rows": [[-0.2, -0.5, -3.5, "1 C + 3 Si at 1.93–2.20 Å", 2.32], [-0.2, -0.4, -4.2, "1 C + 3 Si at 1.92–2.20 Å", 2.31], [-1.5, 2.1, 7.1, "4 Si at 2.17–2.19 Å", 1.2], [7.5, 7.2, 0.2, "4 Si at 2.15 Å", 0.06, "between the dislocations"], [0.8, -3.0, -6.5, "4 Si at 2.10–2.14 Å", -1.07]]}, "structures_in_r²SCAN": {"about": "Of the main states. Atoms are given in Å from the guest, with z along the line, and at the core y normal to {111}. The crystal's nearest neighbours are 1.89 Å apart. A Löwdin charge depends on its basis, and suits only a comparison of the two places.", "clean_core": {"period_ang": 6.16, "in_6.16_ang_of_line": {"rings_of_3_4_5_or_7_atoms": {"5": 3}, "atoms_without_their_four_usual_neighbours": {"C bonded to 1 C and 3 Si": 2}}, "shortest_and_longest_bonds_ang": {"Si–C": [1.81, 1.98], "C–C": [1.74, 1.74]}, "least_and_greatest_bond_angle_deg": [89, 128]}, "at_the_core": {"ang_from_the_core's_middle": 0.5, "side": "the extra half-plane's (compressed)", "clean_site's_Voronoi_volume_percent_over_the_crystal's": -3.5, "clean_site's_neighbours": {"C": 1, "Si": 3}, "electron's_potential_energy_at_the_clean_site_over_the_far_atoms'_eV": -0.62, "nearest_atoms": "1 C + 3 Si at 1.93–2.20 Å", "ang_off_its_site": 0.14, "host_atoms_that_moved_over_0.3_bonds": 0, "Lowdin_charge_e": 0.22, "moment_added_to_the_cell_muB": 0.0, "atoms": ["Si 0.00 0.00 0.00", "C 0.02 -0.04 -1.93", "Si 1.91 0.81 0.46", "Si 0.01 -2.05 0.75", "Si -1.71 0.83 1.11", "C -2.59 0.10 -0.50", "Si -1.63 0.74 -2.00", "C 0.95 -2.58 -0.82", "C 2.69 0.09 -1.09", "Si 0.02 -1.88 -2.26", "C 1.50 2.66 0.18", "Si 1.63 0.71 -2.55", "C -1.79 -2.52 0.92", "Si -2.62 -1.81 -0.58", "C 2.54 0.10 2.11", "C -1.39 2.68 1.39", "Si 2.66 -1.81 -0.93"]}, "in_the_perfect_crystal": {"nearest_atoms": "4 Si at 2.15 Å", "ang_off_its_site": 0.0, "host_atoms_that_moved_over_0.3_bonds": 0, "Lowdin_charge_e": -0.18, "moment_added_to_the_cell_muB": 0.0, "relaxation_volume_from_the_cell's_pressure_ang3": 15.8, "atoms": ["Si 0.00 0.00 0.00", "Si -1.02 0.72 1.75", "Si -1.02 0.72 -1.75", "Si 2.03 0.72 0.00", "Si 0.00 -2.15 0.00", "C 0.00 0.00 -3.15", "C 0.00 0.00 3.15", "C 2.74 0.00 1.58", "C 2.74 0.00 -1.58", "C 0.91 -2.58 1.58", "C 0.91 -2.58 -1.58", "C 1.83 2.58 0.00", "C -1.83 -2.58 0.00", "C -0.92 2.59 1.58", "C -2.74 0.00 1.58", "C -0.92 2.59 -1.58", "C -2.74 0.00 -1.58"]}}, "run_times": ["r²SCAN relaxation of the host alone in the dipole's cell, with a search for lower electronic states, in our DFT code (576 atoms): 290 s on 16 vCPUs (AMD EPYC).", "a search of a defect's sites and shapes, with the learned potential PET-MAD, 2 runs (576 atoms): 303 to 310 s each on 16 vCPUs (AMD EPYC).", "r²SCAN relaxation of the defect in the dipole's cell, with a search for lower electronic states, in our DFT code, 15 runs (576 atoms): 17 to 65 s each on one H100.", "relaxations with a learned potential, and not DFT, 8 runs (576 atoms): 5 to 9 s each on one shared H100.", "r²SCAN relaxation of the host after the guest has left, in the dipole's cell, with a search for lower electronic states, in our DFT code (576 atoms): 26 s on one H100.", "HSE06 single point of the defect in the dipole's cell, with a search for lower electronic states, in our DFT code, 3 runs (576 atoms): 29 to 32 s each on one H100.", "HSE06 single point of the host alone in the dipole's cell, with a search for lower electronic states, in our DFT code (576 atoms): 27 s on one H200.", "r²SCAN relaxation of carriers that the clean core traps, in the dipole's cell, with a search for lower electronic states, in our DFT code, 2 runs (576 atoms): 24 to 25 s each on one H100.", "HSE06 single point of carriers that the clean core traps, in the dipole's cell, with a search for lower electronic states, in our DFT code (576 atoms): 36 s on one H100.", "dielectric-dependent r²SCAN hybrid single point of the defect in the dipole's cell, with a search for lower electronic states, in our DFT code (576 atoms): 39 s on one H100.", "dielectric-dependent r²SCAN hybrid single point of the host alone in the dipole's cell, with a search for lower electronic states, in our DFT code (576 atoms): 38 s on one H200.", "r²SCAN relaxation of the host alone in the perfect supercell, with a search for lower electronic states, in our DFT code (576 atoms): 245 s on 16 vCPUs (AMD EPYC).", "r²SCAN relaxation of the defect in the perfect supercell, with a search for lower electronic states, in our DFT code, 9 runs (576 atoms): 249 to 1,307 s each on 16 vCPUs (AMD EPYC).", "HSE06 single point of the defect in the perfect supercell, with a search for lower electronic states, in our DFT code, 2 runs (576 atoms): 39 to 80 s each on one H200.", "HSE06 single point of the host alone in the perfect supercell, with a search for lower electronic states, in our DFT code (576 atoms): 29 s on one H200.", "HSE06 single point of the defect in the perfect supercell, with a search for lower electronic states, in our DFT code (576 atoms): 31 s on one H100.", "dielectric-dependent r²SCAN hybrid single point of the defect in the perfect supercell, with a search for lower electronic states, in our DFT code (576 atoms): 42 s on one H100.", "dielectric-dependent r²SCAN hybrid single point of the host alone in the perfect supercell, with a search for lower electronic states, in our DFT code (576 atoms): 36 s on one H200."]}